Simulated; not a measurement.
{"formula": "CsCeHgS3", "space_group": "Cmcm", "property": "effective masses", "method": {"name": "r²SCAN+rVV10 without spin–orbit coupling or phonons, as the bare bands' conductivity masses, averaged over each edge's carriers at 300 K", "program": "The DFT code and BoltzTraP2 26.3.1", "known_error": "We have no test on magnets or on bands as narrow as its holes', whose masses depend strongly on the functional, and whose real carriers often hop as small polarons."}, "notes": ["A carrier's mass is the harmonic mean over directions.", "The distance to the next band is the least at one k-point, among the states within 0.1 eV of the edge.", "Spin–orbit coupling on its heavy atoms can change the masses markedly.", "The moments are held in their order, which a real crystal may have lost at 300 K. Another order, even of nearly the same energy, can halve or double a heavy mass.", "Values are capped at 50 mₑ. A heavier mass is only rough, and the interpolation's noise can make it far too light.", "Coordinates of k are in the reciprocal axes of the conventional cell.", "The remaining notes are on the crystal's structure and ground state.", "r²SCAN leaves the 4f electron of trivalent Ce at the Fermi level, which can make an insulator a metal. A partly filled 4f shell has several states in r²SCAN, and a calculation can end in one that is up to 0.1 eV per atom above the lowest.", "Beside the open 4f shell of trivalent Ce, Eu or Yb, the gap in r²SCAN+rVV10 usually opens at the 4f levels, and was 4 to 8 times too narrow in our tests on five oxides.", "r²SCAN+rVV10 can choose the wrong magnetic order, or give one to a crystal that really has none."], "caution": "Some of these results are doubtful; see the notes after them.", "values": {"electron_mass_mₑ": 0.4, "electron_masses_by_direction_mₑ": {"along a": 0.33, "along c": 0.35, "along b": 0.64}, "electron_density_of_states_mass_mₑ": 0.4, "effective_density_of_conduction_states_at_300_K_per_cm3": 6.4e+18, "conduction_bottom_at": "Γ", "distance_to_the_next_conduction_band_of_its_spin_eV": 0.44, "hole_mass_mₑ": "over 50", "hole_masses_by_direction_mₑ": {"along a": 30, "along b": "over 50", "along c": "over 50"}, "hole_density_of_states_mass_mₑ": 22, "effective_density_of_valence_states_at_300_K_per_cm3": 2.6e+21, "valence_top_at": "zone-boundary point k = (0.5, 0.5, 0)", "distance_to_the_next_valence_band_of_its_spin_eV": 1.8}, "structure": {"cell": {"a": 4.275, "b": 15.226, "c": 10.97}, "sites": [["Cs", "4c", 0, 0.2632, 0.25], ["Ce", "4a", 0, 0, 0], ["Hg", "4c", 0, 0.5519, 0.25], ["S", "4c", 0, 0.9447, 0.25], ["S", "8f", 0, 0.3772, 0.5473]], "relaxed_in": "r²SCAN+rVV10", "starting_structure": "a calculated one from the Open Quantum Materials Database"}, "ground_state": {"method": "r²SCAN+rVV10", "program": "dft", "energy_above_hull_meV_per_atom": 1, "magnetic_order": "antiferromagnetic", "kind_of_order_is_decided_in_this_method": false}, "notes_on_the_results": {"notes": ["Holes, whose edge lies at the zone-boundary point k = (0.5, 0.5, 0): 30.0 mₑ along a, 4500 along b and 5200 along c, with a harmonic mean of 89. Their density-of-states mass, with all bands and valleys, is 21.9 mₑ. At the edge's own wavevector, the next band of its spin lies 2.08 eV lower. Among the states within 0.1 eV of the edge, that vertical distance falls to about 1.80 eV.", "The gap of these bands, 0.57 eV, is well under HSE06's, 2.87, so their edges may be other states than the real ones, or have other shapes.", "The conduction band may be cerium's 4f, which r²SCAN misplaces.", "The remaining notes are on the crystal's structure and ground state.", "The magnetic order is undecided, since the states that were compared may fill their orbitals differently."]}, "run_times": {"this_property": ["r²SCAN+rVV10 single point with band energies, 7 runs (12 atoms, 120 k-points, spin-polarised): from 51 s (bands at 144 k-points) to 3.3 min (bands at 320 k-points) on 16 vCPUs, summing to 13 min.", "BoltzTraP2, band interpolation and Boltzmann transport (12 atoms, 6 bands, 345 irreducible k-points): 14 s on 4 vCPUs (AMD EPYC).", "Together these used 3.5 vCPU-hours."]}}